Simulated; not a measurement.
{"formula": "C2O2N2Br2", "space_group": "P2_12_12_1", "property": "Bader charges", "method": {"name": "r²SCAN+rVV10, with Bader's analysis of the density", "program": "our DFT code", "known_error": "In our tests on over 100 crystals, our DFT code's and VASP's mean charges of an element differed by 0.01 e in the median, and by about 0.3 e at most, in perchlorates, where our DFT code's match a calculation with all the electrons."}, "notes": ["Sites are numbered by element in the order of the structure's list, and are given only where an element's atoms differ by 0.05 e or more.", "A Bader charge is not an oxidation state: in a salt it's usually smaller, and in an alloy it also counts how the atoms share the space.", "Our own script averages the atoms' charges, and gives any maximum of the density on a bond between two like atoms of a non-metal or metalloid to those atoms.", "The remaining notes are on the crystal's structure and ground state.", "In a crystal of molecules, the gap in r²SCAN+rVV10 was typically 35 to 45% narrower than by G₀W₀ in our tests."], "structure": {"cell": {"a": 5.803, "b": 7.8, "c": 12.69}, "sites": [["C", "4a", 0.0282, 0.0889, 0.0981], ["C", "4a", 0.1685, 0.1975, 0.16], ["O", "4a", 0.1033, 0.8425, 0.425], ["O", "4a", 0.148, 0.498, 0.1757], ["N", "4a", 0.0915, 0.3555, 0.1457], ["N", "4a", 0.1311, 0.6737, 0.4518], ["Br", "4a", 0.0612, 0.8543, 0.0864], ["Br", "4a", 0.0787, 0.8552, 0.7403]], "relaxed_in": "r²SCAN+rVV10", "starting_structure": "a measured one from the Crystallography Open Database"}, "values": {"mean_charges_e": {"C": 0.58, "O": -0.41, "N": -0.28, "Br": 0.12}, "charges_of_unlike_sites_e": {"C1": 0.65, "C2": 0.5, "O1": -0.33, "O2": -0.5, "N1": -0.02, "N2": -0.53, "Br1": 0.09, "Br2": 0.14}, "mean_basin_volumes_Å3": {"C": 7.9, "O": 14.9, "N": 11.3, "Br": 35.9}}, "ground_state": {"method": "r²SCAN+rVV10", "program": "our DFT code", "energy_above_hull_meV_per_atom": 750, "magnetic_order": "none"}, "notes_on_the_results": {"notes": ["The basins leave out 3% of the cell, where the density is under 0.001 electrons per bohr³."]}, "run_times": {"this_property": ["Our DFT code, r²SCAN+rVV10 single point with Bader charges (32 atoms, 105 k-points): 32 s on 16 vCPUs (AMD EPYC)."]}}